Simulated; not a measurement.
{"formula": "FeNiRh4Ga2", "space_group": "P4/mmm", "property": "Bader charges", "method": {"name": "r²SCAN, with Bader's analysis of the density", "program": "our DFT code", "known_error": "In our tests on over 100 crystals, our DFT code's and VASP's mean charges of an element differed by 0.01 e in the median, and by about 0.3 e at most, in perchlorates, where our DFT code's match a calculation with all the electrons."}, "notes": ["A Bader charge is not an oxidation state: in a salt it's usually smaller, and in an alloy it also counts how the atoms share the space.", "Our own script averages the atoms' charges, and gives any maximum of the density on a bond between two like atoms of a non-metal or metalloid to those atoms.", "Electrons between the atoms, as in an electride, count as an atom's unless the density has a maximum there.", "The remaining notes are on the crystal's structure and ground state.", "r²SCAN can give a metal moments that are too large, or that the real one lacks, and can choose the wrong order."], "values": {"mean_charges_e": {"Fe": 0.77, "Ni": 0.26, "Rh": -0.56, "Ga": 0.6}, "mean_basin_volumes_Å3": {"Fe": 9.8, "Ni": 10.5, "Rh": 15.9, "Ga": 10.8}}, "structure": {"cell": {"a": 4.205, "c": 5.963}, "sites": [["Fe", "1a", 0, 0, 0], ["Ni", "1d", 0.5, 0.5, 0.5], ["Rh", "4i", 0, 0.5, 0.2492], ["Ga", "1b", 0, 0, 0.5], ["Ga", "1c", 0.5, 0.5, 0]], "relaxed_in": "r²SCAN", "starting_structure": "a calculated one from the Open Quantum Materials Database"}, "ground_state": {"method": "r²SCAN", "program": "our DFT code", "energy_above_hull_meV_per_atom": 0, "magnetic_order": "ferromagnetic"}, "run_times": {"this_property": ["Our DFT code, r²SCAN single point with Bader charges (8 atoms, 810 k-points, spin-polarised): 99 s on 4 vCPUs (AMD EPYC)."]}}